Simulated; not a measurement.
{"formula": "Sr4Bi2O9", "space_group": "P2_1/c", "property": "point defect", "of": {"defect": "Pm on Sr's site", "site": ["Sr", "4e", 0.1592, 0.001, 0.6673]}, "method": {"name": "HSE06 supercell at one k-point, with the atoms held where r²SCAN left them after a search in PBEsol, and corrected for its size, with the 4f electrons of Pm held in the core, as many as Pm³⁺ has", "program": "VASP 6.6.1, with our DFT code for the band gap and the permittivities, and pydefect 0.10.1 for the correction", "known_error": "This sort of defect wasn't checked systematically, but donors' levels deeper than 0.1 eV were 0.3 eV from measured ones on average, and anion vacancies' 0.5 eV; any level at which the 4f shell of Pm gains or loses an electron is missing, and so is any charge that needs one."}, "notes": ["Only the nearest neighbours are listed, so longer bonds may be left out.", "The remaining notes are on the crystal's structure and ground state.", "The gap in r²SCAN is typically 20 to 30% too narrow, by our tests."], "caution": "Some of these results are doubtful; see the notes after them.", "values": {"host_band_gap_eV": 2.36, "stable_charges": [1, 0], "further_charges_may_be_stable": true, "transition_levels": [{"charges": "+1/0", "above_valence_band_eV": null, "below_conduction_band_eV": null}]}, "structure": {"cell": {"a": 8.45, "b": 6.124, "c": 19.716, "beta": 114.96}, "sites": [["Sr", "4e", 0.0718, 0.0525, 0.8293], ["Sr", "4e", 0.1592, 0.001, 0.6673], ["Sr", "4e", 0.2499, 0.5528, 0.0097], ["Sr", "4e", 0.4177, 0.0477, 0.1667], ["Bi", "2a", 0, 0, 0], ["Bi", "2b", 0.5, 0, 0], ["Bi", "4e", 0.3303, 0.5069, 0.8376], ["O", "4e", 0.0912, 0.2107, 0.5548], ["O", "4e", 0.143, 0.6637, 0.5986], ["O", "4e", 0.1518, 0.0513, 0.3792], ["O", "4e", 0.194, 0.1896, 0.2462], ["O", "4e", 0.2166, 0.7133, 0.2788], ["O", "4e", 0.2256, 0.5388, 0.4666], ["O", "4e", 0.4623, 0.0336, 0.6907], ["O", "4e", 0.4697, 0.2046, 0.9065], ["O", "4e", 0.4967, 0.7176, 0.9353]], "relaxed_in": "r²SCAN", "starting_structure": "a guess, made by putting other elements into another crystal's structure, and relaxing or resizing it with learned potentials"}, "ground_state": {"method": "r²SCAN", "program": "our DFT code", "energy_above_hull_meV_per_atom": 0, "magnetic_order": "none"}, "notes_on_the_results": {"notes": ["Charges from +1 to −1 were calculated, in a supercell of 120 atoms whose images lie 10.4 Å apart. There, at one mean-value k-point, away from Γ, VASP relaxed twelve defect structures with PBEsol, and then, with r²SCAN, the best at each charge that the defect held. A relaxation stops, often at its first step in the second functional, once it is predicted to gain under 4 meV more in the first or 8 meV in the second, and that gain is counted. One that runs out of steps may have up to 50 meV left. The size correction (after Kumagai and Oba) uses a static permittivity of 16 to 25 by axis. Of three sites it is on the one that is lowest at a charge of +1, by 0.37 and 0.65 eV in PBEsol. Its other charges were started only there, and on another site its levels may differ. Of the four sites that Sr has, only three were calculated.", "VASP then ran HSE06 on two of the defect's structures and on the perfect cell, with the atoms held. Those are the states that were stable in r²SCAN or might become so, and the hybrid hasn't tested any other charge. The valence-band top is the perfect cell's highest level, moved by r²SCAN's step from its k-point to the true top, and the gap of 2.4 eV is HSE06's by our DFT code. These values leave out spin–orbit coupling, which widens the ground state's gap by 0.03 eV.", "A carrier is widely spread in the hybrid. In so small a cell its exchange with itself and the size correction then make its level too deep, so that isn't settled.", "As the Fermi level rises through the gap, the defect's charge goes from +1 to 0. (+1/0) isn't settled, and came out 2.06 eV above the valence-band top and 0.30 eV below the conduction-band bottom. No negative state was found to be stable in the gap.", "Counting from the valence-band top, the study from r²SCAN's energies, in the same gap, has (+1/0) not settled.", "At a charge of +1, it has 6 O at 2.29 to 2.34 Å, where Sr had 6 O at 2.39 to 2.44 Å. At a charge of 0, with one unpaired electron, it has 6 O at 2.30 to 2.34 Å, where Sr had 6 O at 2.39 to 2.44 Å.", "At a charge of 0 a carrier has a wide orbital, which in so small a cell gains up to 0.07 eV too much by exchange with itself, so it may be bound that much less. At a charge of 0 the structure wasn't relaxed in the hybrid, and may spread the electron too far in so polar a crystal, so its level may be deeper.", "The 4f electrons of Pm are held in the core, so any band edge, level or trapping that they would bring is left out. At a charge of −1 the extra electrons spread widely from each of the search's usual starting structures that settled in PBEsol, whose conduction band lies too low. So four distorted starting structures were relaxed again at a k-point where that band lies 0.20 eV higher. None gave a settled structure with those electrons localised in the gap. A DX centre isn't ruled out."]}, "run_times": {"this_property": ["Our DFT code, r²SCAN single point (60 atoms, 12 k-points): 12 s on 16 vCPUs (Intel Xeon).", "Our DFT code, HSE06 single point with band energies (60 atoms, 8 k-points, bands at 3 k-points): 4.8 min on 32 vCPUs (Intel Xeon).", "Our DFT code, r²SCAN single point with band energies (60 atoms, 30 k-points, bands at 4 k-points): 33 s on 16 vCPUs (Intel Xeon).", "Our DFT code, r²SCAN DFPT Γ-point phonons, permittivity and Born charges with their ground state (60 atoms, 24 k-points, further k-points of its own for the field's response): 22 min on 16 vCPUs (Intel Xeon).", "pydefect, finite-size charge corrections, 17 runs: 2 to 6 s each on 4 vCPUs, summing to 48 s.", "Its runs, timed or not, include those on the perfect crystal, and the semilocal search for the defect's structures."]}}